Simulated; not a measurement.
{"material": "amorphous Al₅₁Y₄₉ oxynitride with 43% N", "family": "amorphous high-κ oxides", "design": {"base": "Al", "second": "Y", "second_percent": 49, "third": null, "third_percent": 0, "fourth": null, "fourth_percent": 0, "nitrogen": 43}, "nominal_atomic_percent": {"Al": 22.82, "N": 23.76, "O": 31.49, "Y": 21.93}, "method": "One cell of this glass, which learned potentials quenched from the melt and DFT then relaxed. One cell's values scatter about the glass's. Springs kept the hot anions from pairing. So fast a quench leaves more disorder than a real glass has, and the composition may really crystallise or unmix. VASP then calculated the cells in r²SCAN+rVV10 at one k-point, without spin. A cell counts as relaxed if no force is over 0.15 eV/Å. A learned potential proposes how the ions follow a strain or a field, and directions in which it slides are pinned. That can leave one cell's modulus a fifth too high. The moduli are Voigt's averages, an upper bound. Neighbours are counted within 1.32 times the cation's usual distance to its three nearest anions, and their means are over the cations. The mean bond length averages each kind of bond's median. The formation energy is from the elements' crystals and molecules, whose runs had their own cutoff and k-meshes, with no correction. The electrons' responses are plain r²SCAN's. The spectrum is of independent electrons on a finer mesh, with the empty bands raised by HSE06's shift. Tauc's line is fitted where α is 30,000 to 200,000 per cm, and no gap is given where it ends well below the cells' lowest transitions. The index is at 633 nm, from ε∞ in a finite field, with that spectrum's dispersion.", "check_against_measurements": {"summary": "Against measurements on dense films and bulk glasses of oxides and oxynitrides, this method's mean error, and its root-mean-square error in a change, were: density 1% low and 5% (45 cases); Young's modulus 18% low and 21% (29 cases); index 1% high and 3% (34 cases); dielectric constant κ 3% low and 37% (76 cases); Tauc gap 13% low and 23% (31 cases, and 1 with no value). Over amorphous materials of all sorts, they were 1% high and 2% for 50 bond lengths, and 1% high and 13% for 53 coordination numbers. No formation energy or thermal conductivity was compared.", "properties": {"density": {"bar": "met", "least_change_taken_as_resolved": "12%"}, "Young's modulus": {"bar": "missed, with an error in a change of 21% (23% among films), against a bar of 11% and 64% for predicting no change", "least_change_taken_as_resolved": "26%"}, "refractive index": {"bar": "missed, with an error in a change of 4.1% among films, against a bar of 3.5% and 19% for predicting no change", "least_change_taken_as_resolved": "7%"}, "dielectric constant κ": {"bar": "missed, with an error in a change of 37% (45% among films), against a bar of 15% and 90% for predicting no change", "least_change_taken_as_resolved": "57%"}, "Tauc gap": {"bar": "missed, with an error in a change of 23%, against a bar of 9% and 39% for predicting no change", "least_change_taken_as_resolved": "26%"}, "mean bond length": {"bar": "missed, with an error in a change of 2.7% among films, against a bar of 2% and 22% for predicting no change", "least_change_taken_as_resolved": "4%"}, "mean coordination number": {"bar": "missed, with an error in a change of 13% (15% among films), against a bar of 10% and 69% for predicting no change", "least_change_taken_as_resolved": "17%"}}}, "atoms_in_the_cell": {"Al": 22, "N": 23, "O": 30, "Y": 21}, "density_g_per_cm3": 4.179, "youngs_modulus_gpa": 116.299, "mean_coordination": 4.884, "mean_bond_length_angstrom": 2.113, "formation_energy_ev_per_atom": -2.62, "bulk_modulus_gpa": 112.79, "shear_modulus_gpa": 43.782, "failures": [], "structure_from_the_learned_potential": {"cubic_cell_side_angstrom": 10.914, "positions_angstrom": {"Al": [[3.836, 1.88, 4.999], [6.089, 8.607, 9.115], [9.339, 0.034, 2.156], [9.086, 8.704, 4.247], [9.127, 4.666, 6.605], [7.865, 5.839, 3.603], [5.881, 10.603, 7.289], [3.27, 3.139, 0.072], [4.885, 6.227, 0.223], [1.057, 2.262, 9.249], [0.022, 7.483, 10.368], [9.995, 4.856, 1.078], [8.19, 0.081, 9.421], [1.914, 5.176, 0.301], [3.251, 5.256, 5.901], [0.631, 9.108, 2.264], [2.264, 0.073, 9.594], [10.449, 10.385, 10.414], [9.162, 3.196, 9.157], [9.142, 8.459, 7.769], [8.401, 1.993, 0.724], [0.807, 0.796, 4.152]], "N": [[3.731, 4.818, 0.902], [2.082, 1.209, 8.034], [4.945, 2.494, 3.639], [6.446, 10.523, 9.073], [8.808, 0.172, 0.313], [1.913, 3.722, 9.924], [9.808, 6.148, 10.787], [0.207, 10.91, 2.611], [9.592, 10.118, 8.614], [1.997, 8.514, 6.182], [0.279, 8.984, 0.429], [3.217, 3.396, 5.897], [5.005, 8.942, 7.378], [0.758, 0.851, 10.371], [0.594, 2.652, 3.964], [4.918, 6.016, 5.767], [0.819, 4.52, 1.639], [9.473, 3.274, 0.057], [2.63, 0.609, 4.434], [9.615, 8.553, 5.99], [2.458, 8.828, 2.466], [4.871, 0.975, 6.348], [1.745, 6.686, 10.186]], "O": [[10.45, 7.514, 8.572], [5.116, 8.897, 4.324], [4.694, 7.405, 9.746], [7.582, 2.121, 4.903], [7.198, 10.447, 6.074], [6.704, 2.179, 0.805], [10.691, 5.397, 6.439], [3.463, 10.624, 10.876], [7.483, 7.762, 8.107], [10.763, 3.137, 8.332], [8.065, 5.115, 5.253], [10.553, 8.142, 3.408], [4.787, 7.449, 1.534], [6.991, 8.27, 10.73], [10.892, 0.608, 5.785], [6.39, 5.337, 0.196], [4.485, 2.327, 10.038], [8.538, 4.652, 8.275], [2.347, 5.801, 4.386], [8.279, 10.031, 3.239], [2.088, 9.355, 8.971], [2.709, 2.17, 1.48], [9.582, 3.029, 6.133], [7.717, 7.567, 3.753], [5.521, 10.598, 2.021], [9.021, 4.999, 2.619], [8.301, 1.734, 8.66], [9.021, 1.781, 2.385], [6.312, 5.125, 3.278], [2.311, 5.738, 7.307]], "Y": [[0.632, 9.906, 7.246], [3.913, 2.381, 7.884], [6.395, 0.551, 4.134], [5.517, 0.591, 10.849], [3.268, 0.104, 2.329], [6.617, 8.692, 1.903], [3.614, 9.874, 5.665], [5.93, 3.991, 5.106], [5.679, 3.796, 1.731], [8.789, 0.977, 6.559], [0.425, 2.167, 1.29], [0.573, 5.382, 8.583], [7.899, 6.274, 9.877], [3.168, 7.613, 8.023], [2.283, 3.89, 3.165], [3.781, 7.329, 3.485], [2.767, 8.456, 0.244], [9.342, 3.227, 3.957], [0.561, 7.127, 5.264], [0.904, 2.701, 6.255], [6.308, 7.734, 5.963]]}}, "structure_relaxed_by_dft": {"cubic_cell_side_angstrom": 10.904, "positions_angstrom": {"Al": [[3.842, 1.892, 4.969], [6.044, 8.63, 9.073], [9.358, 0.038, 2.144], [9.093, 8.705, 4.278], [9.131, 4.678, 6.61], [7.864, 5.834, 3.653], [5.89, 10.596, 7.241], [3.296, 3.14, 0.049], [4.873, 6.224, 0.217], [1.103, 2.24, 9.216], [10.804, 7.431, 10.485], [9.936, 4.9, 1.161], [8.201, 0.076, 9.401], [1.895, 5.137, 0.291], [3.267, 5.246, 5.893], [0.639, 9.102, 2.266], [2.272, 0.045, 9.56], [10.464, 10.371, 10.393], [9.181, 3.198, 9.146], [9.122, 8.418, 7.788], [8.41, 2.011, 0.712], [0.83, 0.817, 4.134]], "N": [[3.711, 4.821, 0.893], [2.124, 1.186, 8.005], [4.931, 2.533, 3.606], [6.448, 10.551, 9.018], [8.836, 0.196, 0.295], [1.935, 3.709, 9.893], [9.54, 6.392, 0.301], [0.245, 0.009, 2.594], [9.606, 10.076, 8.609], [1.987, 8.516, 6.157], [0.301, 8.988, 0.432], [3.232, 3.392, 5.906], [4.983, 8.956, 7.371], [0.781, 0.847, 10.343], [0.62, 2.669, 3.954], [4.924, 6.014, 5.789], [0.792, 4.501, 1.618], [9.446, 3.346, 0.055], [2.651, 0.62, 4.398], [9.653, 8.511, 6.023], [2.462, 8.799, 2.452], [4.896, 0.976, 6.288], [1.601, 6.633, 10.2]], "O": [[10.197, 7.321, 8.72], [5.118, 8.892, 4.326], [4.609, 7.403, 9.747], [7.569, 2.095, 4.882], [7.199, 10.396, 6.031], [6.712, 2.147, 0.845], [10.724, 5.339, 6.372], [3.476, 10.573, 10.833], [7.433, 7.789, 8.077], [10.78, 3.103, 8.32], [8.022, 5.124, 5.307], [10.553, 8.159, 3.423], [4.826, 7.414, 1.548], [6.893, 8.333, 10.688], [10.87, 0.632, 5.751], [6.358, 5.325, 0.128], [4.515, 2.315, 10.02], [8.61, 4.681, 8.3], [2.388, 5.784, 4.37], [8.301, 10.031, 3.244], [2.048, 9.322, 8.942], [2.727, 2.168, 1.451], [9.545, 3.025, 6.159], [7.731, 7.563, 3.813], [5.52, 10.555, 2.02], [9.011, 4.932, 2.721], [8.314, 1.737, 8.65], [9.059, 1.79, 2.36], [6.308, 5.147, 3.275], [2.308, 5.74, 7.275]], "Y": [[0.625, 9.933, 7.2], [3.963, 2.352, 7.86], [6.376, 0.525, 4.096], [5.536, 0.559, 10.844], [3.243, 0.082, 2.279], [6.651, 8.649, 1.894], [3.604, 9.879, 5.637], [5.927, 3.988, 5.094], [5.7, 3.809, 1.716], [8.761, 0.983, 6.537], [0.43, 2.187, 1.266], [0.612, 5.363, 8.542], [7.913, 6.314, 9.878], [3.182, 7.621, 7.967], [2.322, 3.893, 3.123], [3.809, 7.318, 3.47], [2.704, 8.404, 0.208], [9.335, 3.187, 3.983], [0.583, 7.111, 5.224], [0.906, 2.756, 6.23], [6.324, 7.736, 5.956]]}}, "run_times": ["melt and quench on the learned potential PET-MAD-S 1.6 (with VASP's single points, to correct its pressure), 6 runs (96 to 103 atoms): 6,403 to 7,623 s each on 4 vCPUs (AMD EPYC).", "r²SCAN+rVV10 relaxation in VASP, 6 runs (96 to 103 atoms): 308 to 1,053 s each on 16 vCPUs (AMD EPYC).", "r²SCAN response to a field in VASP, 4 runs (96 to 103 atoms): 1,475 to 2,536 s each on 16 vCPUs (AMD EPYC).", "r²SCAN+rVV10 force constants in VASP, 4 runs (96 to 103 atoms): 494 to 879 s each on 16 vCPUs (AMD EPYC).", "r²SCAN+rVV10 elastic constants in VASP, 6 runs (96 to 103 atoms): 1,014 to 1,592 s each on 16 vCPUs (AMD EPYC).", "HSE06 levels in VASP, 4 runs (96 to 103 atoms): 113 to 420 s each on 16 vCPUs (AMD EPYC, Intel Xeon).", "r²SCAN optical spectrum in VASP, 4 runs (96 to 103 atoms): 840 to 1,055 s each on 16 vCPUs (AMD EPYC)."]}